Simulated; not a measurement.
{"formula": "Hf2RuGa2", "space_group": "P4/mbm", "property": "orbital make-up of the electronic states", "method": {"name": "r²SCAN, with Löwdin's projections of the states", "program": "our DFT code", "known_error": "In our tests on 61 crystals, our DFT code and VASP agreed within 0.05 eV on a centre and 1 point on a share nine times in ten, but another choice of orbitals often changes a share by 10 to 60% of itself, and typically moves a centre by 0.1 eV, or by 0.3 for an early metal's d and 0.7 for a metal's p."}, "notes": ["Our DFT code projects the states on free atoms' orbitals, made orthogonal by Löwdin's method, and our own script averages over energy, so counts and shares are approximate.", "A shell's centre is the mean energy of the middle 80% of its filled states, over all its element's atoms, and its marks are the means around their 10% and 90% points. Its count includes its share of the bonds, so a formally empty shell has one too.", "Energies are from the Fermi level, and states are counted down to −12 eV, or −17 for Hf 5d, Ga 4s and Ga 4p. A shell may have gaps between its marks, so its centre is a mean and needn't be a level. Weight in a distant band can pull a mark far out, and the centre too.", "Densities of states are of both spins, and are converged to about 5%, except beside narrow peaks and in dips. Those at the Fermi level are averaged over about 0.1 eV, so beside a steep edge they take in its tail.", "The rest of the states lies in shells that aren't named, such as most elements' outer s, or in no orbital, as between the atoms. Most metals' empty p shells aren't projected on, so their neighbours' counts and shares take in part of that weight.", "These states are calculated without spin–orbit coupling, which would split Hf 5d.", "The remaining notes are on the crystal's structure and ground state.", "The magnetic orders were compared without spin–orbit coupling, which is strong on Ru, and can change which is lowest."], "caution": "The crystal's structure or ground state is in some doubt; see the notes after the results.", "values": {"filled_shells": {"Hf 5d": {"electrons_per_atom": 3.0, "centre_eV": -2.34, "lower_mark_eV": -6.3, "upper_mark_eV": -0.6}, "Ru 4d": {"electrons_per_atom": 7.3, "centre_eV": -2.15, "lower_mark_eV": -3.8, "upper_mark_eV": -0.9}, "Ga 4s": {"electrons_per_atom": 1.0, "centre_eV": -7.23, "lower_mark_eV": -9.4, "upper_mark_eV": -3.5}, "Ga 4p": {"electrons_per_atom": 2.4, "centre_eV": -2.95, "lower_mark_eV": -6.7, "upper_mark_eV": -1.0}}, "states_at_the_fermi_level_per_eV_per_atom": 0.34, "mean_states_per_eV_per_atom_in_ranges_from_the_fermi_level": {"−1.5 to 0 eV": 0.7, "−0.3 to 0 eV": 0.42, "0 to 0.3 eV": 0.22, "0 to 1.5 eV": 0.53}, "shares_at_the_fermi_level_percent": {"Hf 5d": 53, "Ru 4d": 28, "Ga 4p": 13, "Ga 4s": 1, "the rest": 5}, "states_at_the_fermi_level_per_eV_per_atom_of_its_element": {"Hf 5d": 0.45, "Ru 4d": 0.48, "Ga 4s": 0.007, "Ga 4p": 0.11}}, "structure": {"cell": {"a": 6.69, "c": 3.792}, "sites": [["Hf", "4g", 0.1735, 0.6735, 0], ["Ru", "2b", 0, 0, 0.5], ["Ga", "4h", 0.3692, 0.8692, 0.5]], "relaxed_in": "r²SCAN", "starting_structure": "a calculated one from the Alexandria database"}, "ground_state": {"method": "r²SCAN", "program": "our DFT code", "energy_above_hull_meV_per_atom": 45, "magnetic_order": "ferromagnetic", "kind_of_order_is_decided_in_this_method": false}, "notes_on_the_results": {"notes": ["Within 1.5 eV of the Fermi level the density of states, per eV and atom and averaged over about 0.1 eV, is highest (1.17) at −1.30 eV. Within 1.5 eV of the Fermi level it is lowest (0.20) at +0.20 eV.", "The remaining notes are on the crystal's structure and ground state.", "The magnetic order is undecided, since the lowest states are too close to rank with confidence. DFT often gives a metal weak moments that the real one lacks, so this one's may not be real."]}, "run_times": {"this_property": ["Our DFT code, r²SCAN single point with density of states (10 atoms, 324 k-points, 1,700-point k-mesh for the density of states, spin-polarised): 2.3 min on 16 vCPUs (Intel Xeon)."]}}